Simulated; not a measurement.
{"formula": "CoP2", "space_group": "P2_1/c", "property": "the gap and the moments in a hybrid functional", "method": {"name": "a hybrid functional, starting from the crystal as relaxed in r²SCAN", "program": "dft", "settings": {"hybrid": "B3LYP"}, "run_in": "B3LYP", "as_run": ["The DFT code calculated the crystal as relaxed in r²SCAN, with no atom moved, in B3LYP, which has 20% exact exchange at every range, with parameters fitted to molecules."], "in_general": "Bands and any moments are made self-consistent in the hybrid from the ground state's magnetic order, with atoms held and without spin–orbit coupling. The less a crystal screens, the more exact exchange it needs. In our tests against 125 nonmagnetic solids' measured gaps, HSE06 was mostly nearer where PBE0 gave under 5 eV, which averaged 0.5 too wide. PBE0 was nearer above. Beyond 6.5 eV both fell short. The DFT code gives the levels and the moments, and our own scripts find the band edges among them.", "caveats": ["If this gap lies between the filled and the empty d levels of Co, a hybrid may overstate it, since in pyrite HSE06 sets such levels over 1 eV farther apart than GW does (Zhang and Jiang, 2021, Front. Chem. 9, 747972)."]}, "notes": ["The DFT code calculated the crystal as relaxed in r²SCAN, with no atom moved, in B3LYP, which has 20% exact exchange at every range, with parameters fitted to molecules."], "values": {"band_gap_by_B3LYP_in_eV": 1.21}, "structure": {"cell": {"a": 5.519, "b": 5.523, "c": 5.586, "beta": 114.34}, "sites": [["Co", "4e", 0.2279, 0.0019, 0.2123], ["P", "4e", 0.1607, 0.1279, 0.8187], ["P", "4e", 0.3424, 0.6262, 0.1327]], "relaxed_in": "r²SCAN", "starting_structure": "a measured one from the Crystallography Open Database"}, "notes_on_the_results": {"notes": ["Band gap (B3LYP): 1.21 eV, direct, at the zone-boundary point k = (0.5, 0, 0). If this gap lies between the filled and the empty d levels of Co, a hybrid may overstate it, since in pyrite HSE06 sets such levels over 1 eV farther apart than GW does (Zhang and Jiang, 2021, Front. Chem. 9, 747972). r²SCAN's own gap is 0.56 eV, from the zone-boundary point k = (0.5, 0, 0) to a point near k = (0.04, 0, 0.22), and its least direct gap is 0.58 eV. Here k is in the reciprocal axes of the conventional cell."]}, "run_times": {"this_calculation": ["B3LYP single point (12 atoms, 90 k-points): 16 s on 16 vCPUs (AMD EPYC).", "B3LYP single point with band energies (12 atoms, 90 k-points, bands at 12 k-points): 21 s on 16 vCPUs (AMD EPYC).", "Together these used 9.9 vCPU-minutes."]}}